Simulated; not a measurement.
{"formula": "TiFe", "space_group": "Pm-3m", "property": "the elastic constants, and the bulk, shear and Young's moduli", "method": {"name": "small strains, starting from the crystal as relaxed in LDA", "program": "our DFT code", "run_in": "LDA", "as_run": ["Our DFT code strained the relaxed crystal, in LDA."], "in_general": "The cell is strained slightly along each independent direction, its atoms are relaxed, and the elastic constants are read from the stresses, in the ground state's own method and magnetic order. The moduli are Hill's means for a dense polycrystal at 0 K. They say how a perfect crystal gives at first, and nothing of when it yields or breaks. Our DFT code, VASP or ABINIT gives the forces and stresses, and our own scripts fit the constants to them. Outside our DFT code they also relax the atoms, and they correct VASP's stress for its cutoff."}, "notes": ["Our DFT code strained the relaxed crystal, in LDA."], "values": {"bulk_modulus_in_GPa": 227, "shear_modulus_in_GPa": 103, "Young's_modulus_in_GPa": 268}, "structure": {"cell": {"a": 2.885}, "sites": [["Ti", "1a", 0, 0, 0], ["Fe", "1b", 0.5, 0.5, 0.5]], "relaxed_in": "LDA", "starting_structure": "a measured one from the Crystallography Open Database"}, "notes_on_the_results": {"notes": ["Elastic constants in GPa (atoms relaxed under strains of about 2%): C₁₁ = 442, C₁₂ = 119, C₄₄ = 75.3.", "A polycrystal, by Hill's mean: bulk modulus 227 GPa, shear modulus 103 GPa, Young's modulus 268 GPa, Poisson's ratio 0.30."]}, "run_times": {"this_calculation": ["Our DFT code, LDA relaxation in a fixed cell for the elastic constants, 2 runs (2 atoms, 28×28×28 k-mesh, 1 step): 16 to 17 s each on 16 vCPUs (Intel Xeon)."]}}